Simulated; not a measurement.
{"formula": "SrPtAuAl5", "space_group": "Imm2", "property": "electric field gradients and quadrupole couplings", "method": {"name": "r²SCAN", "program": "dft", "known_error": "These runs use's own PAW data, which differ from the ground state's."}, "notes": ["The gradients are for atoms at rest. Vzz is the tensor's principal value of largest size. A coupling is the size of eQVzz/h, for the isotope's tabulated quadrupole moment Q (Stone, IAEA, INDC(NDS)-0833, 2021). A site's number counts its element's sites in the structure's order.", "Spin–orbit coupling is left out, which can move the gradients at and beside Pt and Au. In our tests it moved some heavy elements' by next to nothing, and Bi's in Bi₂Se₃ by over half.", "At Sr, Pt, Al1, Al2 and Al3, a coarser mesh of k-points may change the gradient by up to a quarter, or by 0.04 × 10²¹ V/m² where it is small.", "We haven't compared a gradient at Pt with measurement, so the known error doesn't cover it."], "caution": "Some of these results are doubtful; see the notes after them.", "values": {"sites": {"Sr": {"Vzz_1e21_V_per_m2": 7.5, "asymmetry": 0.15, "isotope": "87Sr", "quadrupole_coupling_size_MHz": 55.3, "highest_NQR_line_MHz": 9.2}, "Pt": {"Vzz_1e21_V_per_m2": -1.85, "asymmetry": 0.71}, "Au": {"Vzz_1e21_V_per_m2": 3.31, "asymmetry": 0.76, "Vzz_axis": "along a", "isotope": "197Au", "quadrupole_coupling_size_MHz": 43.7, "highest_NQR_line_MHz": 23.9}, "Al1": {"Vzz_1e21_V_per_m2": -4.68, "asymmetry": 0.22, "isotope": "27Al", "quadrupole_coupling_size_MHz": 16.6, "highest_NQR_line_MHz": 4.93}, "Al2": {"Vzz_1e21_V_per_m2": 1.75, "asymmetry": 0.82, "isotope": "27Al", "quadrupole_coupling_size_MHz": 6.22, "highest_NQR_line_MHz": 1.69}, "Al3": {"Vzz_1e21_V_per_m2": -2.03, "asymmetry": 0.07, "isotope": "27Al", "quadrupole_coupling_size_MHz": 7.18, "highest_NQR_line_MHz": 2.15}}}, "structure": {"cell": {"a": 4.139, "b": 7.418, "c": 10.032}, "sites": [["Sr", "2a", 0, 0, 0], ["Pt", "2b", 0, 0.5, 0.239], ["Au", "2b", 0, 0.5, 0.755], ["Al", "2b", 0, 0.5, 0.0004], ["Al", "4d", 0, 0.1823, 0.6552], ["Al", "4d", 0, 0.1929, 0.3492]], "relaxed_in": "r²SCAN", "starting_structure": "a calculated one from the Open Quantum Materials Database"}, "ground_state": {"method": "r²SCAN", "program": "dft", "energy_above_hull_meV_per_atom": 13, "magnetic_order": "none"}, "notes_on_the_results": {"notes": ["At Au, a coarser mesh of k-points changes the gradient by 7%.", "By Löwdin's projections in the DFT code, Au's d orbitals hold 9.51 electrons, and dxy + dx²−y² − (dxz + dyz)/2 − dz² is −0.02, with z along the axis of Vzz. These counts move charge from anions to cations, so they compare only between sites with like neighbours, and to about 0.03 electron. A positive imbalance makes Vzz more positive, but uneven p orbitals, which aren't counted, often outweigh it.", "The gradient at Pt is what is left of large parts that cancel.", "The gradient at Au is less sure than the known error says. Those of linear gold(I) were 11 to 38% too small, and those of square-planar gold(III) up to 1.9 mm/s off, most of all where the measured one is near zero.", "Where the asymmetry is near 1, Vzz's sign and axis say little."]}, "run_times": {"this_property": ["r²SCAN single point with electric field gradients (8 atoms, 2,560 k-points): 1.8 min on 4 vCPUs (Intel Xeon).", "r²SCAN single point with electric field gradients on a coarser k-mesh as a check (8 atoms, 1,215 k-points): 1.8 min on 4 vCPUs (Intel Xeon).", "r²SCAN single point (8 atoms, 576 k-points): 27 s on 4 vCPUs (AMD EPYC).", "Together these used 16 vCPU-minutes."]}}